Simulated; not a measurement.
{"formula": "Sr2Ru3O8", "space_group": "C2/m", "property": "relaxed structure and formation energy", "method": {"name": "r²SCAN", "program": "dft", "known_error": "On oxides and halides in our tests, it missed measured formation enthalpies by 0.07 eV per atom and volumes by 1% on average. Its competing phases and elements may have used any of our builds. Put on one zero, their energies agreed within 0.13 meV per atom in nine of ten, but about one magnetic run in fifty ended in another state."}, "notes": ["A learned potential took the relaxation's first steps, and DFT finished it. No distortion of lower symmetry was looked for, except any that an order of spins or orbitals brings, so the crystal may be unstable against one.", "The hull is built from a list of measured and predicted phases of these elements, in the same method. Most of those were relaxed by a learned potential and then loosely by DFT, which in a few left the potential's cell as it was.", "In our tests the cohesive energies of 22 transition metals missed by 0.4 eV per atom on average, and a compound carries its elements' errors in proportion.", "A label such as Ru1 counts that element's sites, in the structure's order.", "The formation energy is relative to fcc Sr (ferromagnetic in r²SCAN, unlike the real metal; the moments lower that metal by about 8 meV per Sr atom), hcp Ru and O₂ molecules.", "Our list of phases has no other structure of this formula, so none was compared.", "Its gap is called direct or indirect in the zone of the magnetic cell, which is twice as large as the crystal's primitive cell and folds its bands.", "The calculation leaves out spin–orbit coupling, which is strong on Ru, and can change or remove the moments, and with them the order and any gap.", "r²SCAN can choose the wrong magnetic order, or give one to a crystal that really has none."], "caution": "Some of these results are doubtful; see the notes after them.", "values": {"formation_energy_eV_per_atom": -1.814, "energy_above_hull_meV_per_atom": 39, "cohesive_energy_eV_per_atom": 5.29, "band_gap_eV": 0.5, "gap_is_direct": false, "least_direct_gap_eV": 0.54, "density_g_per_cm3": 5.6, "volume_Å3_per_atom": 13.83, "magnetic_order": "antiferromagnetic", "kind_of_order_is_decided_in_this_method": true, "net_moment_μB_per_formula_unit": 0.0, "dimensions_of_bonding": 3, "is_polar": false, "nearest_neighbours_Å": {"Ru–O": 1.97, "Sr–O": 2.44}, "neighbours": {"Sr": "6 O (3 at 2.44, 1 at 2.49 and 2 at 2.61 Å) [distorted SrO₆ trigonal prism; 1 more O at 3.45 Å]", "Ru1": "6 O (4 at 2.00 and 2 at 2.02 Å) [RuO₆ octahedron, angles 80 to 100°]", "Ru2": "6 O (4 at 1.97 and 2 at 2.10 Å) [RuO₆ octahedron, angles 77 to 103°]", "O1": "3 Ru (1 at 2.02 and 2 at 2.10 Å) and 1 Sr at 2.49 Å", "O2": "2 Ru at 1.97 Å (103° apart) and 1 Sr at 2.44 Å", "O3": "2 Ru at 1.97 and 2.00 Å (103° apart) and 2 Sr at 2.44 and 2.61 Å"}, "shortest_distances_of_other_pairs_Å": {"Ru–Ru": 3.08, "Sr–Ru": 3.48, "Sr–Sr": 3.83}, "lowest_mixture_of_other_formulas": [{"formula": "SrRuO3", "space_group": "Pnma", "share_of_atoms": 0.769, "formation_energy_eV_per_atom": -2.052, "structure_is_from": "the Materials Project"}, {"formula": "RuO2", "space_group": "P4_2/mnm", "share_of_atoms": 0.231, "formation_energy_eV_per_atom": -1.193, "structure_is_from": "the Materials Project"}], "energy_above_that_mixture_meV_per_atom": 39}, "structure": {"cell": {"a": 11.507, "b": 6.345, "c": 5.272, "beta": 110.9}, "sites": [["Sr", "4i", 0.2804, 0, 0.8296], ["Ru", "2a", 0, 0, 0], ["Ru", "4h", 0, 0.2569, 0.5], ["O", "4i", 0.0929, 0, 0.4059], ["O", "4i", 0.3993, 0, 0.529], ["O", "8j", 0.0982, 0.2154, 0.8869]], "relaxed_in": "r²SCAN", "before_relaxation": {"source": "a calculated one, made by putting other elements into a structure from the Materials Project or the Crystallography Open Database and relaxing it with the learned potential PET-OMat", "space_group": "C2/m", "cell": {"a": 11.536, "b": 6.402, "c": 5.292, "beta": 110.6}, "sites": [["Sr", "4i", 0.2799, 0, 0.8338], ["Ru", "2a", 0, 0, 0], ["Ru", "4h", 0, 0.2557, 0.5], ["O", "4i", 0.0933, 0, 0.4077], ["O", "4i", 0.4039, 0, 0.5368], ["O", "8j", 0.0995, 0.2133, 0.8892]]}}, "notes_on_the_results": {"notes": ["Through its 6 O, Sr shares edges with 2 Sr and 3 Ru, and corners with 7 Ru. Through its 6 O, Ru1 shares edges with 2 Sr and 4 Ru, and corners with 6 Sr. Through its 6 O, Ru2 shares edges with 2 Sr and 4 Ru, and corners with 4 Sr.", "The relaxed crystal is itself among the listed phases, one from Alexandria.", "Without a U, the gap in r²SCAN of a compound with moments on an open d shell can be several times too narrow."]}, "run_times": {"relaxation_and_ground_state": ["The learned potential PET-MAD, first guess at the structure, which DFT may not use (13 atoms): 13 s on 4 vCPUs (AMD EPYC).", "r²SCAN single point, 2 runs (13 atoms): 9 s (147 k-points, light settings) and 13 s (60 k-points, spin-polarised) on 4 vCPUs (AMD EPYC).", "r²SCAN single point, 23 runs (spin-polarised): from 7 s (13 atoms, 160 k-points, light settings) to 25 s (26 atoms, 120 k-points) on 16 vCPUs (AMD EPYC), summing to 5.6 min.", "r²SCAN relaxation, 4 runs (spin-polarised): from 22 s (26 atoms, 60 k-points, 7 steps) to 29 s (13 atoms, 216 k-points, 10 steps) on 16 vCPUs (AMD EPYC), summing to 99 s.", "r²SCAN single point with band energies, 3 runs (26 atoms, 120 k-points, spin-polarised): from 30 s (bands at 15 k-points) to 76 s (bands at 166 k-points) on 16 vCPUs (AMD EPYC), summing to 2.3 min.", "Together these used 2.6 vCPU-hours."]}}